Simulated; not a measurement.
{"fragment": "CHCC", "formula": "C3H", "face": "RuAl(100)", "about": "Part of a network of reactions for the thermal atomic layer deposition of RuAl on itself. The slab was cut from the crystal at rev-vdW-DF2's lattice (a = 2.993 Å), and is 8.8 Å thick, with its lowest 57% of atoms held and Al outermost. In rev-vdW-DF2 it had the lowest surface energy of 8 endings of 5 low-index faces that aren't polar, each in its smallest cell, at chemical potentials midway between those of the film's equilibria with its two neighbouring solids. In rev-vdW-DF2's tests of this slab with Cl, CO and an adatom, a finer k-mesh than the energies' moved an energy of adsorption by up to 0.02 eV (0.9%), a wider cell (where the site was the same) by 0.02 eV (0.9%), and more held layers by 0.02 eV (1.2%), where the percentages are of those energies' mean size.", "method": "Plane-wave PAW DFT. rev-vdW-DF2 made the structures and vibrations, from starts that learned potentials proposed, and r²SCAN+rVV10, optB88-vdW and RPBE are single points on those structures. optB88-vdW is close kin to rev-vdW-DF2, so their agreement shows little, and RPBE has no dispersion, so it binds large fragments too weakly. A star marks what is adsorbed. Each fragment is alone in its cell on a clean face, where a film that grows is crowded and rough. Energies are electronic, with no zero-point energy unless they say so. The slab is Al48Ru36, with its lowest 48 atoms held, in a cell of 1.07 nm² by 25 Å, with a dipole correction. Its k-mesh is 2×2 shifted for structures and 3×3 for energies, which are extrapolated from a Gaussian smearing of 0.2 eV. Each energy had a search for lower electronic states. rev-vdW-DF2's also tested for a magnet, and the other methods have spin only where it found one. Free molecules and solids were relaxed in rev-vdW-DF2 too, in cells and meshes of their own, and each method has one cutoff for them and the slab. Atoms count as bonded within 1.22 times the sum of their covalent radii plus 0.1 Å, and hollows of different stacking aren't told apart. Wavenumbers are with the slab held still, so by the reduced mass the stretch of a bond to one of its atoms is too low, by up to about half where that atom is much the lighter.", "search": "The learned potential PET-MAD relaxed 112 starts, which were made by docking it at random sites. It then tried 64 changes to the lowest. Another learned potential relaxed 144 more starts. DFT relaxed 5 of the proposed structures.", "known_errors": ["Against 9 binding energies of H, O and small molecules on Ru, Rh and Ir, derived from measurements, the mean absolute error was 0.33 eV (29% of the mean size) in rev-vdW-DF2, 0.49 (43%) in r²SCAN+rVV10, 0.33 (29%) in optB88-vdW and 0.29 (25%) in RPBE. In rev-vdW-DF2, all of them were too strong. RPBE's error is mostly that of NH₃ and two alkanes, which it binds too weakly or not at all. In rev-vdW-DF2, 7 differences between them of over 0.2 eV (0.61 on average) were 25% off, and 100% had the right sign. So rev-vdW-DF2 missed our pass mark (0.2 eV and 25%, with differences under 50% off and 85% right in sign). Trends between faces are barely tested. No measured case had a halogen, a precursor or a large ligand, or was on Mo or a compound.", "A random 75 early fragments were searched again, about three times as hard and from another seed. In rev-vdW-DF2 that found a state over 0.1 eV lower (3% of a mean formation energy) in 6 of them, by at most 0.8 eV. The larger ones among them had had about 50 to 65 starts on PET-MAD, where later ones have 112."], "first_starts_that_became_something_else_on_PET-MAD": {"cyclo[CCCH]*": 1}, "formation_energy_eV": {"reaction": "3 CH4(g) → CHCC* + 5.5 H2(g)", "rev-vdW-DF2": 4.81, "r²SCAN+rVV10": 5.52, "optB88-vdW": 4.63, "RPBE": 5.46, "range": "0.89 eV, 17% of their mean size (0.89 eV without RPBE)", "signs": "agree"}, "in_rev-vdW-DF2": {"bonded": "C to 2 Al (×2)", "bonds_to_the_slab_Å": {"C1–Al(s)": [2.04, 2.04], "C3–Al(s)": [2.13, 2.14]}, "own_bonds_Å": {"C1–C2": 1.29, "C2–C3": 1.36, "C3–H4": 1.1}, "bader_charge_e": -2.31, "bader_charges_e": {"C1": -0.98, "C2": -0.45, "C3": -0.92, "H4": 0.04}, "work_function_eV": {"clean": 3.36, "with_it": 3.93}, "largest_move_of_a_slab_atom_Å": 0.21, "wavenumbers_cm-1": "157 236 324 345 383 517 573 720 989 1142 1763 3021", "poses_and_their_eV_above_it_on_the_structures_mesh": [["C to 2 Al (×2)", 0.0], ["C to 2 Al (×2)", 0.03], ["C to 2 Al; C to 1 Al (×2)", 0.23]], "structure_Å": "C1 0.00 0.00 1.61; C2 -1.03 0.69 1.94; C3 -2.16 1.44 1.79; H4 -2.73 1.82 2.64; Al(s) -0.49 -1.36 0.16; Al(s) 1.06 0.97 0.16; Al(s) -3.05 0.38 0.16; Al(s) -1.52 2.67 0.16"}, "run_times": ["a search for a fragment's poses with the learned potential PET-MAD (88 atoms): 374 s on 16 vCPUs (AMD EPYC).", "relaxations with a learned potential, and not DFT (88 atoms): 18 s on one shared H100.", "rev-vdW-DF2 relaxation of a slab, 6 runs (84 to 88 atoms): 28 to 204 s each on 16 vCPUs (AMD EPYC, Intel Xeon).", "rev-vdW-DF2 single point on a slab, with a search for lower electronic states, 3 runs (84 to 88 atoms): 19 to 303 s each on 16 vCPUs (AMD EPYC).", "r²SCAN+rVV10 single point on a slab, with a search for lower electronic states, 2 runs (84 to 88 atoms): 89 to 143 s each on 16 vCPUs (AMD EPYC).", "optB88-vdW single point on a slab, with a search for lower electronic states, 2 runs (84 to 88 atoms): 42 to 56 s each on 16 vCPUs (AMD EPYC).", "RPBE single point on a slab, with a search for lower electronic states, 2 runs (84 to 88 atoms): 21 to 56 s each on 16 vCPUs (AMD EPYC).", "rev-vdW-DF2 force constants of an adsorbate by finite differences in the DFT code (88 atoms): 427 s on 16 vCPUs (AMD EPYC)."]}